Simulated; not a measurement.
{"formula": "Ba2YMn3O8", "space_group": "P4/mmm", "property": "magnetic ground state among collinear orders", "method": {"name": "r²SCAN+U (U = 1.7 eV on Mn)", "program": "dft", "known_error": "On oxides and halides with a U in our tests, it told rightly whether a magnet has a net moment or is an antiferromagnet in 158 of 184, missed measured ordered moments by 0.3 μB on average, and gave an order to 10 of 11 that really have none. Its competing phases and elements may have used any of our builds. Put on one zero, their energies agreed within 0.13 meV per atom in nine of ten, but about one magnetic run in fifty ended in another state."}, "notes": ["The moments are spins alone, and a site's is that within a sphere whose radius is about 0.4 of its atom's shortest bond.", "A label such as Mn1 counts that element's sites, in the structure's order."], "caution": "Some of these results are doubtful; see the notes after them.", "values": {"magnetic_order": "antiferromagnetic", "kind_of_order_is_decided_in_this_method": false, "net_moment_μB_per_formula_unit": 0.0, "site_moments_μB": {"Mn1": [3.1, -3.1], "Mn2": [3.61, -3.61], "O2": [0.05, -0.05]}, "list_of_orders": [{"order": "the ground state's order (spins opposed in all of the Mn2–Mn2 pairs at 3.66 Å, none of the Mn1–Mn1 pairs at 3.92 Å, none of the Mn2–Mn2 pairs at 3.92 Å and none of the Mn1–Mn2 pairs at 3.99 Å)", "energy_meV_per_magnetic_atom": -13.4}, {"order": "parallel spins", "energy_meV_per_magnetic_atom": 0}, {"order": "spins opposed in all of the Mn2–Mn2 pairs at 3.66 Å, none of the Mn1–Mn1 pairs at 3.92 Å, none of the Mn2–Mn2 pairs at 3.92 Å and half of the Mn1–Mn2 pairs at 3.99 Å", "energy_meV_per_magnetic_atom": 2.4}, {"order": "spins opposed in all of the Mn2–Mn2 pairs at 3.66 Å, all of the Mn1–Mn1 pairs at 3.92 Å, all of the Mn2–Mn2 pairs at 3.92 Å and all of the Mn1–Mn2 pairs at 3.99 Å", "energy_meV_per_magnetic_atom": 233}]}, "structure": {"cell": {"a": 3.923, "c": 11.612}, "sites": [["Ba", "2g", 0, 0, 0.335], ["Y", "1a", 0, 0, 0], ["Mn", "1d", 0.5, 0.5, 0.5], ["Mn", "2h", 0.5, 0.5, 0.1566], ["O", "2e", 0, 0.5, 0.5], ["O", "2h", 0.5, 0.5, 0.3288], ["O", "4i", 0, 0.5, 0.1203]], "relaxed_in": "r²SCAN+U (U = 1.7 eV on Mn)", "starting_structure": "a calculated one from the Materials Project"}, "ground_state": {"method": "r²SCAN+U", "program": "dft", "energy_above_hull_meV_per_atom": 9}, "notes_on_the_results": {"notes": ["By their coarse meshes of k-points, the list's energies can be several meV off.", "Spins are opposed in all of the Mn2–Mn2 pairs at 3.64 Å and in none of the Mn1–Mn1 pairs at 3.92 Å. The spins form (001) layers 3.6 to 4.0 Å apart, three up and three down. The pairs that O bridges at over 140° are Mn–O–Mn at 3.92 Å (156 to 180°) and 3.99 Å (180°), all parallel.", "This is the lowest state found from 13 collinear starts. The list's distances and energies, per Mn, are from rougher runs with fewer k-points, on the structure relaxed from parallel spins. With the two compared states relaxed and with the full k-points, this state lies 11.7 meV per Mn below parallel spins. The list leaves out further states, from +32 up.", "The Mn ions lie on a symmetry axis and, by a rough count from the net moment, may have their d level partly filled, and no run started from a Jahn–Teller distortion that alternates from ion to ion. So r²SCAN+U could have missed a gap that needs such a distortion, or an order of the orbitals or charges.", "The electrons with a U may settle in several states, and this is the lowest that a search found in this cell.", "The crystal comes out as a metal with its U, which suits insulators: a U favours moments, and an order of charges or orbitals that would open a gap can be missed."]}}